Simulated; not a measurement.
{"formula": "LiBa2B5O10", "space_group": "P2_1/m", "property": "Seebeck coefficient against doping and temperature", "of": {"carriers": "electrons"}, "method": {"name": "Boltzmann equation at a constant relaxation time, on HSE06's bands with spin–orbit coupling, as our own script fitted them to its levels and r²SCAN's", "program": "The DFT code and BoltzTraP2 26.3.1", "known_error": "In our only tests with gaps over 1 eV in r²SCAN, on three oxides and TiCoSb, whose gaps reach 2.2 eV, it fell short of all 14 measured coefficients, typically by a third. Our checks add no k-points between the lines that a note describes, so a value can occasionally be off by several times what they show, above all where many bands cross near an edge, as in a supercell."}, "notes": ["Each mass is that of one parabolic band with as many electrons and the same conductivity or Seebeck coefficient.", "The values without an axis are for grains of all orientations side by side. In so low a symmetry the axes are the conductivity's principal ones, which are found anew at each doping and temperature.", "While one sign of carrier conducts, the coefficient depends on how the relaxation time changes with energy, and not on its length. The second set of values has scattering in proportion to the density of states, which in doped crystals missed measurements by more, nearly always falling short, and sometimes had the wrong sign.", "The highest power factor is sought among the dopings of 10¹⁷ to 10²¹ per cm³ that give the coefficient the carriers' own sign, and leave the Fermi level within 0.5 eV of the gap.", "Doping only moves the Fermi level in the static crystal's bands, which is crude at 10²¹ per cm³. Phonon drag and polarons are left out, and whether the crystal can be so doped or so heated isn't calculated.", "The remaining notes are on the crystal's structure and ground state.", "The gap in r²SCAN is typically 20 to 30% too narrow, by our tests."], "values": {"net_doping_per_cm3": [1e+18, 1e+19, 1e+20, 1e+21], "seebeck_coefficient_microvolt_per_K": {"300 K": [-458, -264, -101, -41], "600 K": [-558, -362, -181, -72], "900 K": [-626, -429, -240, -97]}, "seebeck_coefficient_with_scattering_by_density_of_states_microvolt_per_K": {"300 K": [-406, -213, -55, 6], "600 K": [-490, -294, -110, -21], "900 K": [-548, -351, -161, -52]}, "seebeck_coefficient_by_axis_microvolt_per_K": {"best conducting": {"300 K": [-464, -270, -111, -59], "600 K": [-580, -384, -206, -96], "900 K": [-658, -461, -273, -120]}, "second": {"300 K": [-455, -260, -97, 3], "600 K": [-544, -347, -161, -7], "900 K": [-592, -394, -201, -22]}, "third": {"300 K": [-450, -255, null, null], "600 K": [-526, -328, null, null], "900 K": [null, null, null, null]}}, "conductivity_over_relaxation_time_1e18_per_ohm_m_s": {"300 K": [0.036, 0.35, 3.2, 18], "600 K": [0.03, 0.3, 2.8, 17], "900 K": [0.025, 0.25, 2.3, 16]}, "conductivity_over_relaxation_time_by_axis_1e18_per_ohm_m_s": {"best conducting": {"300 K": [0.049, 0.49, 4.7, 40], "600 K": [0.046, 0.46, 4.5, 39], "900 K": [0.043, 0.43, 4.2, 38]}, "second": {"300 K": [0.031, 0.31, 2.7, 9.7], "600 K": [0.025, 0.25, 2.2, 8.3], "900 K": [0.018, 0.18, 1.6, 7.0]}, "third": {"300 K": [0.027, 0.27, null, null], "600 K": [0.02, 0.2, null, null], "900 K": [null, null, null, null]}}, "fermi_level_above_the_conduction_band_bottom_eV": {"300 K": [-0.07, -0.01, 0.09, 0.3], "600 K": [-0.21, -0.09, 0.06, 0.29], "900 K": [-0.37, -0.19, 0.0, 0.27]}, "conductivity_mass_in_electron_masses": {"300 K": [0.79, 0.8, 0.88, 1.6], "600 K": [0.93, 0.93, 1.0, 1.7], "900 K": [1.1, 1.1, 1.2, 1.8]}, "seebeck_mass_in_electron_masses": {"300 K": [0.76, 0.76, 0.78, 1.4], "600 K": [0.83, 0.83, 0.87, 1.2], "900 K": [0.93, 0.93, 0.97, 1.2]}, "highest_power_factor_over_relaxation_time_1e10_W_per_m_K2_s": {"300 K": 3.4, "600 K": 9.8, "900 K": 17}, "doping_at_that_power_factor_per_cm3": {"300 K": 5e+19, "600 K": 3e+20, "900 K": 4e+20}, "seebeck_coefficient_at_that_power_factor_microvolt_per_K": {"300 K": -140, "600 K": -117, "900 K": -143}, "gap_of_these_bands_eV": 6.67}, "structure": {"cell": {"a": 4.416, "b": 14.581, "c": 6.719, "beta": 104.31}, "sites": [["Li", "2e", 0.0125, 0.25, 0.0229], ["Ba", "4f", 0.3338, 0.5885, 0.6966], ["B", "2e", 0.2334, 0.25, 0.4974], ["B", "4f", 0.0484, 0.5796, 0.1779], ["B", "4f", 0.44, 0.1637, 0.8239], ["O", "2e", 0.0529, 0.25, 0.3053], ["O", "2e", 0.3775, 0.25, 0.9167], ["O", "4f", 0.1715, 0.5131, 0.3096], ["O", "4f", 0.2201, 0.6454, 0.1052], ["O", "4f", 0.2779, 0.0868, 0.8973], ["O", "4f", 0.3319, 0.1678, 0.5974]], "relaxed_in": "r²SCAN", "starting_structure": "a calculated one from the Materials Project"}, "ground_state": {"method": "r²SCAN", "program": "dft", "energy_above_hull_meV_per_atom": 0, "magnetic_order": "none"}, "notes_on_the_results": {"notes": ["The bands are r²SCAN's, corrected by a fit to HSE06's own levels at 36 k-points. Near the edges the fit misses a point that is left out of it by about 3 meV, on average.", "The bands have a gap of 6.67 eV, against a gap of 5.52 eV in r²SCAN with spin–orbit coupling.", "The sums count the calculated bands' states within 1.2 eV of the band edges, with BoltzTraP2's limit on the Fermi function's argument (fd._FD_XMAX) set to 60. For the second set, our script finds the mean squared velocity at each energy in bins of 0.005 meV, on up to eight randomly shifted k-meshes.", "BoltzTraP2 interpolated the bands from 441 k-points that symmetry leaves distinct, and misses further points near the edges by about 1 meV. The crystal's lattice planes lie up to 14.6 Å apart, so each k-point near a band edge was put on a line of 16 across the zone, at right angles to those planes. As a check, the sums were repeated with lines of half as many, and with a Fourier series that is smoother from one line to the next, each time with other random shifts. That changes the given tables of Seebeck coefficients and conductivities by 5% or less, with a coefficient's size taken as at least 86 μV/K and at most 500. Any that it changes by over 5%, or doesn't give, is null, as is an axis's coefficient wherever its conductivity is. So is any mass or power factor that rests on one, or itself changes by over 10%, or whose best doping isn't settled."]}, "run_times": {"this_property": ["r²SCAN+SOC single point with band energies, 5 runs (36 atoms, 24 k-points): from 17 s (bands at 4 k-points) to 49 s (bands at 42 k-points) on 16 vCPUs (AMD EPYC), summing to 2.9 min.", "Gaussian-process model of a hybrid's correction to the bands, 3 runs: 1 to 2 s each on 4 vCPUs (AMD EPYC), summing to 5 s.", "HSE06+SOC single point with band energies, 4 runs (36 atoms, 10 k-points, light settings): from 54 s (bands at 6 k-points) to 87 s (bands at 9 k-points) on 32 vCPUs, summing to 4.8 min.", "r²SCAN+SOC single point with band energies, 5 runs (36 atoms, 24 k-points): from 72 s to 1.9 min (both of those: bands at 72 k-points) on 16 vCPUs (Intel Xeon), summing to 7.6 min.", "BoltzTraP2, band interpolation and Boltzmann transport, 3 runs (36 atoms, 22 bands): from 20 s (245 irreducible k-points) to 57 s (441 irreducible k-points) on 4 vCPUs (AMD EPYC), summing to 1.8 min.", "Together these used 5.5 vCPU-hours."]}}